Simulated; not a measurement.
{"formula": "BaMgB2O5", "space_group": "P2_1/c", "property": "refractive index and optical absorption", "method": {"name": "r²SCAN by independent particles, moved to HSE06's gap, without excitons, local fields, phonons or spin–orbit coupling", "program": "dft", "known_error": "In our tests on 54 crystals with direct gaps over 1.2 eV, it missed the refractive index measured below the gap by 3% on average, while Abbe numbers were about a quarter too high, and absorption near the edge was often only half the measured."}, "notes": ["The onsets share the error of HSE06's gap. In our tests on 19 crystals other than halides to which it gave over 6 eV, HSE06 missed the measured gap, mostly an edge of absorption, by 0.65 eV on average, and was usually too narrow.", "The remaining notes are on the crystal's structure and ground state.", "The gap in r²SCAN is typically 20 to 30% too narrow, by our tests."], "values": {"refractive_index_at_long_wavelengths": 1.67, "electronic_permittivity": 2.78, "refractive_index_at_589_nm": 1.68, "refractive_index_at_589_nm_by_polarisation": {"nearly perpendicular to the bc plane": 1.64, "along b": 1.7, "at 4° from c": 1.7}, "birefringence_at_long_wavelengths": 0.057, "birefringence_at_589_nm": 0.06, "abbe_number": 66, "onset_of_direct_absorption_at_1_per_μm_eV": 6.82, "onset_above_band_gap_eV": 0.36, "onset_of_direct_absorption_at_10_per_μm_eV": 7.9, "direct_absorption_at_589_nm_per_μm": 0, "efficiency_of_an_ideal_solar_cell_0.5_μm_thick_by_direct_absorption_percent": 0.0}, "structure": {"cell": {"a": 6.956, "b": 5.404, "c": 12.137, "beta": 103.75}, "sites": [["Ba", "4e", 0.1749, 0.1073, 0.1834], ["Mg", "4e", 0.3535, 0.5916, 0.3963], ["B", "4e", 0.2087, 0.0914, 0.4393], ["B", "4e", 0.369, 0.6386, 0.1202], ["O", "4e", 0.1528, 0.1811, 0.8947], ["O", "4e", 0.1655, 0.6203, 0.8785], ["O", "4e", 0.3192, 0.08, 0.5535], ["O", "4e", 0.3624, 0.6214, 0.2301], ["O", "4e", 0.4146, 0.6513, 0.5697]], "relaxed_in": "r²SCAN", "starting_structure": "a guess, made by putting other elements into another crystal's structure, and relaxing or resizing it with learned potentials"}, "ground_state": {"method": "r²SCAN", "program": "dft", "energy_above_hull_meV_per_atom": 0, "magnetic_order": "none"}, "notes_on_the_results": {"notes": ["Every transition is moved up by 1.12 eV, which makes the least direct gap 6.47 eV, as in HSE06. That is also its band gap, to within 0.02 eV.", "The transition across r²SCAN's least direct gap, at Γ, is forbidden or nearly so: its Kane energy 2|p|²/m is under 0.01 eV. The first transition at that point whose mean Kane energy is 1 eV or more lies 1.95 eV higher.", "Direct absorption that is under 1 per μm, but can still matter in a thick piece, begins at the least direct gap of 6.47 eV.", "Some polarisation reaches 1 per μm at 6.69 eV, and at 7.35 eV all of them do, a spread of 0.67 eV. The first polarisation lies along b and the last at 8° from a, 90° apart.", "Up to 13 eV, the mean ε₂, smoothed, has a peak of 3.7 at 10.1 eV."]}, "run_times": {"this_property": ["HSE06 single point with band energies (36 atoms, 12 k-points, bands at 7 k-points): 40 s on 16 vCPUs (AMD EPYC).", "r²SCAN single point with independent-particle optics, 2 runs (36 atoms, 50 k-points): 20 s (1 k-point for the optics, 84 empty bands) and 5.0 min (119 empty bands) on 16 vCPUs (AMD EPYC).", "Together these used 95 vCPU-minutes."]}}